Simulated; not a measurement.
{"material": "amorphous Ta₀.₇Ho₀.₃O₂.₂ on GaN", "family": "amorphous insulators on GaN and silicon carbide", "design": {"channel": "GaN", "host": "Ta", "guest": "Ho", "share": 0.3, "nitrogen": 0}, "what": "one cell of amorphous Ta₀.₇Ho₀.₃O₂.₂", "formula": "Ho9Ta21O66", "method": "Quenched from the melt with the learned potential PET-MAD, which also gave the vibrations, and relaxed with its cell in r²SCAN (our DFT code). The gap with vibrations is from one snapshot, so its difference from the gap at rest is noisy. A gap is at Γ. It passes over one filled level for every 20 anions, and up to as many empty ones that are spread over fewer than ten atoms. The optical permittivity is from r²SCAN in VASP.", "check_against_measurements": {"summary": "Barriers for holes were compared with 18 photoemission values from three groups, mostly of simple oxides on GaN. A change of insulator within one group's values was 0.63 eV off, against 1.03 eV for predicting no change, but among the metal oxides alone it was hardly better than predicting no change. Barriers for electrons failed the same check (1.6 eV off, no better than no change), and oxynitrides, the interface's own dipole and the other properties are unchecked.", "properties": {"barrier for holes": {"bar": "missed, with an error in a change of 0.63 eV, where 0.5 was allowed and predicting no change gives 1.03", "least_change_taken_as_resolved": "0.65 eV"}}, "failed": {"barrier for electrons": "an error in a change of 1.63 eV, against a bar of 0.50 and 1.60 for predicting no change"}}, "known_limit": "Against 12 measured cases on GaN and SiC, ten of this method's conduction edges were within about 0.8 eV, as often high as low. MgO's was about 3 eV too low, and that of an oxide of Al and Ti 1.5 eV too high. So a change in the barrier for electrons between insulators was no better than predicting none. Where our DFT code holds a lanthanide's 4f shell in the core, it uses pslibrary's PAW files with an added f projector. That projector was set by agreement with VASP, so a repeat in VASP isn't wholly independent.", "caveats": ["The learned potential treated Ho as Y. DFT has Ho with its 4f shell in the core, so the edges leave out any 4f levels.", "By our own rule, a cell is partly crystallised if its cations' strongest Bragg peak is over half a perfect crystal's. Glassy ones have 0.15 to 0.4 of it, and some lie between.", "The hybrid's gaps of these glasses can miss those of real films by about 2 eV either way. Silica's is 9.9 eV against a measured 8.9 (Afanas'ev and Stesmans, 2000), and MgO's barriers on GaN are 2.3 eV for holes and 0.1 for electrons, against a measured 1.2 and 2.8 (Supardan and colleagues, 2019)."], "quench_ps": 13.8, "partly_crystallised": false, "density_g_cm3": 7.577, "optical_permittivity_zz": 3.961, "gap_ev": {"r2scan": 4.227, "hse06": 5.301, "dielectric_dependent_pbe0": 6.093, "dielectric_dependent_pbe0_with_vibrations": 5.745}, "cations": {"Ho": {"anions_around": 7.0, "median_bond_angstrom": 2.298}, "Ta": {"anions_around": 5.619, "median_bond_angstrom": 1.965}}, "largest_force_left_ev_angstrom": 0.045, "structure_from_learned_potential": {"lattice_angstrom": [[11.245, 0.0, 0.0], [0.0, 11.245, 0.0], [0.0, 0.0, 11.245]], "sites_fractional": [["Ta", 0.9932, 0.6922, 0.6448], ["Ho", 0.2651, 0.9254, 0.7191], ["O", 0.2892, 0.9115, 0.4098], ["Ho", 0.0095, 0.0744, 0.8651], ["O", 0.4891, 0.6729, 0.1364], ["O", 0.1362, 0.1268, 0.3857], ["O", 0.3348, 0.2954, 0.5011], ["Ta", 0.7212, 0.5367, 0.6677], ["O", 0.5524, 0.2591, 0.6054], ["O", 0.1957, 0.9748, 0.1935], ["O", 0.173, 0.6593, 0.3853], ["O", 0.366, 0.3374, 0.7528], ["Ta", 0.5935, 0.879, 0.8274], ["O", 0.3808, 0.7804, 0.6106], ["O", 0.702, 0.1055, 0.463], ["O", 0.0962, 0.13, 0.0551], ["O", 0.5193, 0.1952, 0.8415], ["O", 0.2377, 0.8492, 0.9299], ["O", 0.4427, 0.9544, 0.1205], ["O", 0.6044, 0.8319, 0.6585], ["Ho", 0.0641, 0.3348, 0.034], ["O", 0.6523, 0.6549, 0.5118], ["Ta", 0.2877, 0.0657, 0.4525], ["O", 0.1588, 0.7476, 0.6249], ["Ta", 0.5303, 0.7712, 0.5145], ["O", 0.5754, 0.7478, 0.9225], ["Ta", 0.9725, 0.3893, 0.77], ["O", 0.7199, 0.7044, 0.2134], ["O", 0.0479, 0.4647, 0.8898], ["O", 0.3818, 0.1441, 0.3334], ["Ho", 0.3897, 0.8201, 0.2509], ["Ta", 0.2755, 0.6724, 0.5189], ["Ta", 0.7137, 0.3436, 0.1597], ["Ta", 0.0242, 0.1522, 0.5553], ["O", 0.5333, 0.8738, 0.3921], ["O", 0.3103, 0.5268, 0.5853], ["O", 0.7793, 0.4668, 0.5349], ["Ta", 0.9306, 0.3556, 0.3052], ["O", 0.956, 0.851, 0.7108], ["O", 0.4747, 0.433, 0.9766], ["O", 0.1643, 0.0552, 0.5888], ["Ta", 0.1558, 0.7162, 0.9803], ["Ta", 0.8873, 0.7918, 0.8801], ["Ta", 0.426, 0.3987, 0.6093], ["O", 0.4221, 0.1677, 0.0412], ["O", 0.0108, 0.5273, 0.6622], ["O", 0.9307, 0.0181, 0.233], ["Ta", 0.5661, 0.07, 0.0867], ["O", 0.8195, 0.6672, 0.7195], ["O", 0.2471, 0.7025, 0.1565], ["O", 0.5157, 0.4182, 0.4532], ["O", 0.0366, 0.7007, 0.8568], ["O", 0.197, 0.0583, 0.8395], ["Ta", 0.5176, 0.1215, 0.6967], ["Ta", 0.4027, 0.302, 0.9213], ["O", 0.8036, 0.2292, 0.2843], ["O", 0.0575, 0.2854, 0.6618], ["O", 0.0274, 0.7052, 0.1118], ["O", 0.2545, 0.3276, 0.9849], ["O", 0.5564, 0.4987, 0.6819], ["O", 0.4466, 0.9657, 0.7993], ["Ho", 0.6922, 0.302, 0.4513], ["O", 0.3471, 0.4094, 0.2486], ["Ta", 0.0776, 0.087, 0.2216], ["Ta", 0.4245, 0.3129, 0.3481], ["O", 0.7645, 0.8884, 0.8124], ["O", 0.776, 0.8787, 0.413], ["O", 0.256, 0.6007, 0.9374], ["O", 0.5781, 0.2913, 0.2751], ["O", 0.6271, 0.9915, 0.9595], ["O", 0.957, 0.9115, 0.9633], ["O", 0.8774, 0.369, 0.1223], ["O", 0.0558, 0.2697, 0.2322], ["O", 0.9312, 0.0914, 0.6822], ["O", 0.7916, 0.6993, 0.9804], ["Ta", 0.6485, 0.6582, 0.0767], ["Ho", 0.3503, 0.5307, 0.093], ["Ho", 0.8067, 0.9501, 0.6099], ["O", 0.934, 0.7058, 0.4962], ["O", 0.391, 0.055, 0.5933], ["O", 0.8017, 0.427, 0.7674], ["O", 0.1486, 0.4885, 0.1483], ["O", 0.4108, 0.6797, 0.4129], ["O", 0.6648, 0.0278, 0.2161], ["O", 0.658, 0.0465, 0.7016], ["Ta", 0.1019, 0.6182, 0.2314], ["Ho", 0.2754, 0.0285, 0.018], ["O", 0.9219, 0.0512, 0.4642], ["Ho", 0.7942, 0.6318, 0.379], ["O", 0.9489, 0.2903, 0.4564], ["Ta", 0.7843, 0.0253, 0.3419], ["O", 0.6646, 0.4922, 0.0897], ["O", 0.7629, 0.44, 0.3121], ["O", 0.9745, 0.5276, 0.3128], ["O", 0.9576, 0.2568, 0.8828], ["O", 0.6582, 0.2219, 0.0627]]}, "structure_after_r2scan": {"lattice_angstrom": [[11.137, -0.384, 0.004], [-0.384, 11.207, 0.087], [0.004, 0.087, 11.146]], "sites_fractional": [["Ta", 0.0066, 0.6991, 0.6453], ["Ho", 0.2678, 0.9303, 0.7239], ["O", 0.2809, 0.8957, 0.4139], ["Ho", 0.0171, 0.073, 0.8664], ["O", 0.4896, 0.6641, 0.139], ["O", 0.1212, 0.1157, 0.3894], ["O", 0.3236, 0.303, 0.4974], ["Ta", 0.7244, 0.5413, 0.6664], ["O", 0.5468, 0.2673, 0.6075], ["O", 0.1682, 0.9698, 0.2024], ["O", 0.2042, 0.6653, 0.3686], ["O", 0.355, 0.3382, 0.7497], ["Ta", 0.6031, 0.8817, 0.8301], ["O", 0.4097, 0.7938, 0.598], ["O", 0.6616, 0.114, 0.4621], ["O", 0.0847, 0.1274, 0.0562], ["O", 0.502, 0.1853, 0.832], ["O", 0.2445, 0.8481, 0.9185], ["O", 0.4263, 0.948, 0.1217], ["O", 0.6276, 0.8327, 0.6635], ["Ho", 0.0587, 0.3292, 0.0348], ["O", 0.6663, 0.6568, 0.5152], ["Ta", 0.2764, 0.0521, 0.4503], ["O", 0.1767, 0.7527, 0.6235], ["Ta", 0.5633, 0.7902, 0.5014], ["O", 0.5816, 0.7495, 0.9289], ["Ta", 0.9721, 0.3903, 0.7696], ["O", 0.7234, 0.7058, 0.2245], ["O", 0.0474, 0.4655, 0.8927], ["O", 0.3669, 0.1443, 0.332], ["Ho", 0.3935, 0.8022, 0.2532], ["Ta", 0.2982, 0.6858, 0.5151], ["Ta", 0.71, 0.344, 0.1586], ["Ta", 0.0251, 0.1572, 0.5573], ["O", 0.5262, 0.8906, 0.3761], ["O", 0.3209, 0.5382, 0.5864], ["O", 0.7806, 0.4692, 0.5334], ["Ta", 0.9302, 0.3538, 0.3071], ["O", 0.9738, 0.8578, 0.7143], ["O", 0.477, 0.4237, 0.9679], ["O", 0.1601, 0.0536, 0.5917], ["Ta", 0.1648, 0.7063, 0.969], ["Ta", 0.898, 0.7882, 0.8828], ["Ta", 0.4215, 0.4034, 0.6077], ["O", 0.408, 0.1606, 0.0406], ["O", 0.0117, 0.533, 0.6585], ["O", 0.9028, 0.0126, 0.246], ["Ta", 0.5539, 0.0694, 0.0865], ["O", 0.8264, 0.6751, 0.7234], ["O", 0.2544, 0.6992, 0.1345], ["O", 0.5154, 0.4224, 0.4482], ["O", 0.0383, 0.6944, 0.8478], ["O", 0.2069, 0.0641, 0.8451], ["Ta", 0.526, 0.1162, 0.688], ["Ta", 0.3928, 0.293, 0.9157], ["O", 0.7934, 0.2285, 0.2929], ["O", 0.0621, 0.2906, 0.6607], ["O", 0.0328, 0.6913, 0.1018], ["O", 0.251, 0.3329, 0.9868], ["O", 0.5591, 0.4996, 0.6859], ["O", 0.4568, 0.9547, 0.7855], ["Ho", 0.6789, 0.31, 0.451], ["O", 0.3456, 0.4106, 0.2401], ["Ta", 0.0555, 0.0809, 0.225], ["Ta", 0.4153, 0.3159, 0.3446], ["O", 0.7811, 0.8975, 0.8303], ["O", 0.7365, 0.8816, 0.4473], ["O", 0.2638, 0.5984, 0.9187], ["O", 0.5708, 0.2924, 0.2731], ["O", 0.6222, 0.9958, 0.9626], ["O", 0.9862, 0.9019, 0.9667], ["O", 0.877, 0.3675, 0.1216], ["O", 0.0472, 0.2636, 0.2335], ["O", 0.9373, 0.0909, 0.688], ["O", 0.7969, 0.695, 0.9857], ["Ta", 0.6517, 0.6587, 0.0849], ["Ho", 0.3487, 0.52, 0.0751], ["Ho", 0.8146, 0.9397, 0.6279], ["O", 0.9425, 0.7185, 0.4961], ["O", 0.3881, 0.0549, 0.5866], ["O", 0.8037, 0.4288, 0.7658], ["O", 0.1491, 0.4833, 0.1456], ["O", 0.4401, 0.6808, 0.4132], ["O", 0.6534, 0.0325, 0.2161], ["O", 0.6719, 0.0543, 0.7074], ["Ta", 0.1108, 0.615, 0.2258], ["Ho", 0.2591, 0.0163, 0.0305], ["O", 0.8936, 0.063, 0.4743], ["Ho", 0.804, 0.6228, 0.3834], ["O", 0.9536, 0.2934, 0.4593], ["Ta", 0.7538, 0.0315, 0.3591], ["O", 0.6628, 0.4925, 0.0946], ["O", 0.7676, 0.4393, 0.3107], ["O", 0.9826, 0.528, 0.3182], ["O", 0.9561, 0.2519, 0.8789], ["O", 0.6485, 0.2257, 0.0574]]}, "run_times": ["r²SCAN and HSE06 on the channel's crystal in our DFT code (4 atoms): 11 s on 16 vCPUs (Intel Xeon).", "melt, quench and vibrations of the glass with PET-MAD, 6 runs (96 atoms): 1,197 to 1,975 s each on 4 vCPUs (AMD EPYC).", "r²SCAN relaxation of the glass in our DFT code, 6 runs (96 atoms): 202 to 640 s each on 16 vCPUs (AMD EPYC, Intel Xeon).", "levels of the glass in our DFT code, once with HSE06 and twice with dielectric-dependent PBE0, 6 runs (96 atoms): 179 to 404 s each on 16 vCPUs (AMD EPYC, Intel Xeon).", "melt and quench of the insulator on the channel with PET-MAD, 10 runs (273 atoms): 1,028 to 1,624 s each on 16 vCPUs (AMD EPYC).", "r²SCAN relaxation of the stack in our DFT code, 10 runs (363 atoms): 304 to 874 s each on 16 vCPUs (AMD EPYC, Intel Xeon)."]}